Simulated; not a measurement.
{"material": "amorphous Y₀.₆Er₀.₄O₁.₅ on 4H-SiC", "family": "amorphous insulators on GaN and silicon carbide", "design": {"channel": "4H-SiC", "host": "Y", "guest": "Er", "share": 0.4, "nitrogen": 0}, "what": "one cell of amorphous Y₀.₆Er₀.₄O₁.₅", "formula": "Er16Y24O60", "method": "Quenched from the melt with the learned potential PET-MAD, which also gave the vibrations, and relaxed with its cell in r²SCAN (our DFT code). The gap with vibrations is from one snapshot, so its difference from the gap at rest is noisy. A gap is at Γ. It passes over one filled level for every 20 anions, and up to as many empty ones that are spread over fewer than ten atoms. The optical permittivity is from r²SCAN in VASP.", "check_against_measurements": {"summary": "Barriers for holes were compared with 18 photoemission values from three groups, mostly of simple oxides on GaN. A change of insulator within one group's values was 0.63 eV off, against 1.03 eV for predicting no change, but among the metal oxides alone it was hardly better than predicting no change. Barriers for electrons failed the same check (1.6 eV off, no better than no change), and oxynitrides, the interface's own dipole and the other properties are unchecked.", "properties": {"barrier for holes": {"bar": "missed, with an error in a change of 0.63 eV, where 0.5 was allowed and predicting no change gives 1.03", "least_change_taken_as_resolved": "0.65 eV"}}, "failed": {"barrier for electrons": "an error in a change of 1.63 eV, against a bar of 0.50 and 1.60 for predicting no change"}}, "known_limit": "Against 12 measured cases on GaN and SiC, ten of this method's conduction edges were within about 0.8 eV, as often high as low. MgO's was about 3 eV too low, and that of an oxide of Al and Ti 1.5 eV too high. So a change in the barrier for electrons between insulators was no better than predicting none. Where our DFT code holds a lanthanide's 4f shell in the core, it uses pslibrary's PAW files with an added f projector. That projector was set by agreement with VASP, so a repeat in VASP isn't wholly independent.", "caveats": ["The learned potential treated Er as Y. DFT has Er with its 4f shell in the core, so the edges leave out any 4f levels.", "By our own rule, a cell is partly crystallised if its cations' strongest Bragg peak is over half a perfect crystal's. Glassy ones have 0.15 to 0.4 of it, and some lie between.", "The hybrid's gaps of these glasses can miss those of real films by about 2 eV either way. Silica's is 9.9 eV against a measured 8.9 (Afanas'ev and Stesmans, 2000), and MgO's barriers on GaN are 2.3 eV for holes and 0.1 for electrons, against a measured 1.2 and 2.8 (Supardan and colleagues, 2019)."], "quench_ps": 13.8, "partly_crystallised": false, "density_g_cm3": 6.343, "optical_permittivity_zz": 3.752, "gap_ev": {"r2scan": 3.969, "hse06": 4.976, "dielectric_dependent_pbe0": 5.856, "dielectric_dependent_pbe0_with_vibrations": 5.676}, "cations": {"Er": {"anions_around": 6.0, "median_bond_angstrom": 2.255}, "Y": {"anions_around": 6.083, "median_bond_angstrom": 2.266}}, "largest_force_left_ev_angstrom": 0.025, "structure_from_learned_potential": {"lattice_angstrom": [[11.541, 0.0, 0.0], [0.0, 11.541, 0.0], [0.0, 0.0, 11.541]], "sites_fractional": [["Er", 0.0427, 0.1409, 0.0288], ["Er", 0.2777, 0.7617, 0.6642], ["Er", 0.033, 0.926, 0.4545], ["Y", 0.5187, 0.7027, 0.8483], ["Y", 0.3413, 0.3878, 0.3406], ["O", 0.4923, 0.6475, 0.2307], ["O", 0.6597, 0.7305, 0.9728], ["Er", 0.4774, 0.5439, 0.5972], ["O", 0.9575, 0.5009, 0.0375], ["O", 0.7975, 0.4258, 0.8668], ["O", 0.1218, 0.7599, 0.5445], ["O", 0.4743, 0.3877, 0.1952], ["O", 0.8321, 0.9226, 0.3876], ["Er", 0.5496, 0.4418, 0.0381], ["O", 0.1628, 0.3564, 0.9426], ["O", 0.2492, 0.822, 0.046], ["O", 0.1535, 0.0816, 0.8838], ["O", 0.7653, 0.127, 0.2052], ["Y", 0.5082, 0.229, 0.8255], ["O", 0.7384, 0.6843, 0.2717], ["Y", 0.5119, 0.9834, 0.6605], ["O", 0.562, 0.3829, 0.7001], ["Er", 0.0048, 0.4441, 0.8385], ["O", 0.5013, 0.4082, 0.452], ["Y", 0.297, 0.094, 0.5271], ["O", 0.9763, 0.2869, 0.174], ["Y", 0.9793, 0.7065, 0.6615], ["Y", 0.6324, 0.0964, 0.0715], ["O", 0.8688, 0.672, 0.5071], ["O", 0.2478, 0.0685, 0.0908], ["O", 0.4365, 0.589, 0.9869], ["O", 0.0019, 0.5571, 0.2997], ["O", 0.2871, 0.7779, 0.2887], ["Y", 0.879, 0.9428, 0.2075], ["O", 0.0327, 0.0469, 0.1967], ["Y", 0.8329, 0.3548, 0.0494], ["Y", 0.5927, 0.051, 0.3522], ["Y", 0.6097, 0.2734, 0.548], ["O", 0.1184, 0.6026, 0.8081], ["O", 0.3712, 0.6117, 0.7493], ["Y", 0.214, 0.2248, 0.789], ["O", 0.231, 0.2954, 0.2051], ["O", 0.3292, 0.6364, 0.5057], ["O", 0.9266, 0.7778, 0.0799], ["O", 0.9237, 0.5228, 0.6696], ["Er", 0.7401, 0.492, 0.711], ["Er", 0.791, 0.2283, 0.8], ["Y", 0.4339, 0.7649, 0.4066], ["O", 0.6538, 0.9108, 0.565], ["O", 0.7135, 0.926, 0.0965], ["Y", 0.1136, 0.4378, 0.1398], ["O", 0.3754, 0.1417, 0.7187], ["O", 0.9378, 0.8991, 0.6178], ["Er", 0.8139, 0.8452, 0.9464], ["O", 0.6402, 0.1295, 0.7154], ["O", 0.4624, 0.0936, 0.9599], ["O", 0.9607, 0.1108, 0.4439], ["O", 0.6599, 0.2591, 0.9673], ["O", 0.9223, 0.0071, 0.949], ["Y", 0.8023, 0.0282, 0.5646], ["Y", 0.1132, 0.1939, 0.3215], ["Y", 0.9077, 0.491, 0.4625], ["O", 0.4057, 0.344, 0.9371], ["O", 0.1904, 0.5839, 0.0343], ["O", 0.0504, 0.8212, 0.2975], ["O", 0.4365, 0.8672, 0.8009], ["Er", 0.6179, 0.768, 0.1593], ["Y", 0.3686, 0.2099, 0.0986], ["Y", 0.6115, 0.5104, 0.3147], ["Y", 0.3266, 0.6591, 0.1398], ["O", 0.7178, 0.1561, 0.4474], ["O", 0.2501, 0.256, 0.4443], ["O", 0.3736, 0.8923, 0.5545], ["O", 0.0019, 0.3317, 0.4238], ["O", 0.1388, 0.1016, 0.6423], ["O", 0.5775, 0.6418, 0.462], ["O", 0.7952, 0.3211, 0.6283], ["O", 0.9448, 0.7866, 0.8295], ["O", 0.2425, 0.5329, 0.266], ["Er", 0.8807, 0.6165, 0.1694], ["Er", 0.151, 0.6699, 0.3741], ["Er", 0.3057, 0.963, 0.9238], ["Y", 0.1916, 0.9275, 0.2098], ["O", 0.6147, 0.632, 0.7078], ["O", 0.9363, 0.2579, 0.921], ["O", 0.5039, 0.1243, 0.2037], ["O", 0.573, 0.8683, 0.3206], ["O", 0.1786, 0.8533, 0.8071], ["O", 0.1933, 0.0223, 0.3813], ["Er", 0.0962, 0.7337, 0.9435], ["Er", 0.2841, 0.505, 0.8892], ["O", 0.9025, 0.1162, 0.7037], ["Er", 0.0248, 0.981, 0.7749], ["Y", 0.8455, 0.239, 0.3351], ["Y", 0.0066, 0.2351, 0.5903], ["Y", 0.7251, 0.7713, 0.4486], ["O", 0.7131, 0.482, 0.1355], ["O", 0.1014, 0.344, 0.7079], ["O", 0.49, 0.1153, 0.499], ["O", 0.7583, 0.4075, 0.3861]]}, "structure_after_r2scan": {"lattice_angstrom": [[11.651, 0.1, 0.227], [0.1, 11.486, 0.093], [0.227, 0.093, 11.293]], "sites_fractional": [["Er", 0.9759, 0.1344, 0.0328], ["Er", 0.275, 0.7628, 0.6743], ["Er", 0.0677, 0.9357, 0.4821], ["Y", 0.5145, 0.706, 0.8544], ["Y", 0.3376, 0.3827, 0.3462], ["O", 0.4945, 0.6572, 0.2299], ["O", 0.6441, 0.7713, 0.9741], ["Er", 0.4684, 0.5383, 0.6022], ["O", 0.96, 0.4951, 0.0473], ["O", 0.8131, 0.4491, 0.8479], ["O", 0.1253, 0.7588, 0.5563], ["O", 0.4782, 0.3943, 0.2001], ["O", 0.7845, 0.9382, 0.3917], ["Er", 0.5423, 0.4345, 0.0316], ["O", 0.1601, 0.3708, 0.9451], ["O", 0.2416, 0.8129, 0.0403], ["O", 0.119, 0.0783, 0.902], ["O", 0.8029, 0.1985, 0.1332], ["Y", 0.5039, 0.2263, 0.8247], ["O", 0.7537, 0.7112, 0.2769], ["Y", 0.508, 0.9806, 0.6727], ["O", 0.4905, 0.3671, 0.69], ["Er", 0.0136, 0.4402, 0.8309], ["O", 0.5008, 0.4098, 0.444], ["Y", 0.3048, 0.0818, 0.5274], ["O", 0.0122, 0.2688, 0.1734], ["Y", 0.9824, 0.7064, 0.6698], ["Y", 0.67, 0.0983, 0.0471], ["O", 0.8303, 0.6581, 0.5543], ["O", 0.2789, 0.0502, 0.089], ["O", 0.4352, 0.5797, 0.9824], ["O", 0.0022, 0.5733, 0.3184], ["O", 0.2797, 0.7678, 0.2885], ["Y", 0.8962, 0.8916, 0.2417], ["O", 0.0274, 0.0178, 0.1777], ["Y", 0.8165, 0.3726, 0.0323], ["Y", 0.6103, 0.0438, 0.3543], ["Y", 0.5954, 0.2748, 0.548], ["O", 0.1183, 0.6048, 0.8088], ["O", 0.367, 0.6191, 0.7526], ["Y", 0.2144, 0.2245, 0.8359], ["O", 0.2544, 0.2857, 0.2075], ["O", 0.3209, 0.6284, 0.5091], ["O", 0.9316, 0.7599, 0.0875], ["O", 0.9585, 0.5102, 0.6557], ["Er", 0.7607, 0.5321, 0.6945], ["Er", 0.791, 0.2569, 0.7762], ["Y", 0.4247, 0.7581, 0.4058], ["O", 0.6621, 0.9082, 0.6016], ["O", 0.738, 0.9329, 0.1302], ["Y", 0.1227, 0.4258, 0.1325], ["O", 0.3604, 0.1142, 0.7496], ["O", 0.9345, 0.9021, 0.6176], ["Er", 0.8137, 0.8449, 0.9635], ["O", 0.6461, 0.1485, 0.7046], ["O", 0.5002, 0.0879, 0.9622], ["O", 0.9739, 0.0972, 0.427], ["O", 0.6558, 0.2843, 0.9425], ["O", 0.8611, 0.0231, 0.9238], ["Y", 0.8042, 0.0368, 0.5619], ["Y", 0.125, 0.1774, 0.3015], ["Y", 0.9073, 0.4866, 0.4631], ["O", 0.3938, 0.329, 0.9495], ["O", 0.1956, 0.5822, 0.0338], ["O", 0.0524, 0.823, 0.3278], ["O", 0.4178, 0.8607, 0.8033], ["Er", 0.6224, 0.7824, 0.1713], ["Y", 0.3972, 0.187, 0.107], ["Y", 0.6052, 0.5105, 0.3055], ["Y", 0.3284, 0.6512, 0.1406], ["O", 0.7236, 0.1737, 0.4344], ["O", 0.2305, 0.2448, 0.4557], ["O", 0.3759, 0.8872, 0.5599], ["O", 0.9962, 0.3269, 0.4202], ["O", 0.1363, 0.0523, 0.6225], ["O", 0.5706, 0.6396, 0.4634], ["O", 0.7525, 0.3698, 0.612], ["O", 0.9438, 0.7921, 0.8381], ["O", 0.2406, 0.5257, 0.2703], ["Er", 0.8751, 0.5962, 0.1863], ["Er", 0.1543, 0.6639, 0.3865], ["Er", 0.2882, 0.9571, 0.9147], ["Y", 0.1912, 0.9173, 0.2023], ["O", 0.6004, 0.6175, 0.7144], ["O", 0.9293, 0.2705, 0.9063], ["O", 0.5504, 0.1278, 0.1986], ["O", 0.5601, 0.8679, 0.3325], ["O", 0.1654, 0.8564, 0.8106], ["O", 0.2159, 0.0155, 0.3705], ["Er", 0.0921, 0.7274, 0.9508], ["Er", 0.2868, 0.5057, 0.8864], ["O", 0.9099, 0.1427, 0.6829], ["Er", 0.01, 0.9842, 0.7748], ["Y", 0.858, 0.2467, 0.3155], ["Y", 0.0515, 0.2263, 0.5742], ["Y", 0.707, 0.7724, 0.4701], ["O", 0.6945, 0.5077, 0.1119], ["O", 0.1202, 0.3218, 0.7164], ["O", 0.4935, 0.1085, 0.5044], ["O", 0.7897, 0.4354, 0.3231]]}, "run_times": ["r²SCAN and HSE06 on the channel's crystal in our DFT code (8 atoms): 8 s on 16 vCPUs (Intel Xeon).", "melt, quench and vibrations of the glass with PET-MAD, 6 runs (100 atoms): 2,174 to 2,250 s each on 4 vCPUs (AMD EPYC).", "r²SCAN relaxation of the glass in our DFT code, 6 runs (100 atoms): 109 to 441 s each on 16 vCPUs (AMD EPYC, Intel Xeon).", "levels of the glass in our DFT code, once with HSE06 and twice with dielectric-dependent PBE0, 6 runs (100 atoms): 219 to 550 s each on 16 vCPUs (AMD EPYC, Intel Xeon).", "melt and quench of the insulator on the channel with PET-MAD, 10 runs (275 atoms): 1,097 to 1,901 s each on 16 vCPUs (AMD EPYC).", "r²SCAN relaxation of the stack in our DFT code, 10 runs (371 atoms): 207 to 503 s each on 16 vCPUs (AMD EPYC, Intel Xeon)."]}